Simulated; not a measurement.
{"series": "RuAl(110) | about 15 O atoms per nm² | another conductor", "what_changes": "that conductor, and with it the match of the lattices", "about": "These values are gathered from the members' own records, and the series may have further members that aren't given here. A pair of members is compared in the methods that have both. The methods disagree on it if two put it in opposite orders, each by more than any stated margin, and it's otherwise too close to tell if one is within that margin. Signs are counted likewise. A percentage is null where the mean size is within the margin. Agreement between methods doesn't show that they're right.", "quantities": [{"quantity": "the specific resistance at 300 K, in fΩ m²", "methods_and_checks": ["Landauer transmission at zero bias between perfect leads, by plane-wave DFT, with every method on one structure. The value is 1/G − (1/G₁ + 1/G₂)/2, where G₁ and G₂ are the ballistic conductances of the two leads alone. A join with foreign atoms is in the lowest form that was found with the conductors' faces free to rearrange, and not as a process would leave it. Leads of one conductor are aligned or twinned, so their clean join has no ordinary grain boundary and little or no resistance, whereas two conductors' has its own. Its values can differ twofold between nearly tied forms, or between repeats. This method missed its lab check. On sharp joins of 27 pairs of elemental metals, the main method differed from the resistances measured in cold, mostly sputtered multilayers by a factor of 1.8 on average, with 16 too high, and several off by over threefold. A magnet counted by a quarter of the sum of its two spins' resistances. Without the 4 pairs that mix most in those samples the mean factor was 1.6. Where two pairs' measurements differ by over 75%, it ordered them rightly 83% of the time. Through a layer of h-BN it was many orders of magnitude under the one measurement, whose transferred sheet may not have been in clean contact. We found no usable measurement for a conducting liner, a residue or a compound's join."], "members": [{"member": "Ru(0001)", "note": "It has 14.3 per nm². 15:8 cells of Ru:RuAl, with their closest rows 0° apart and strains of up to 2.0%. From the bottom up, the repeat's layers of atoms around the O are 15 Ru / 15 Ru / 7 O + 6 Ru + 2 Al (over 0.6 Å) / 7 Al / 7 O + 6 Ru + 2 Al / 8 Al + 8 Ru / 8 Al + 8 Ru, with 2.1, 2.1, 1.0, 1.1, 2.1 and 2.2 Å between their mean heights. The plane there that the fewest bonds between the leads' atoms cross has 49% as many as in the lower crystal, counting a bond as fading from 2.72 to 3.04 Å. r²SCAN's resistance is with spin, and with moments of up to 0.7 μB at or near the join. Without spin the same structure has 2.37 fΩ m² (within 1%). PBEsol and LDA lost those moments, which may be an artefact of r²SCAN, so the value without spin is the one to compare across methods. In r²SCAN, PBEsol and LDA: a crystal's potential in the slab strays from its bulk's by over 0.15 eV somewhere, so the slab may be too short. In PBEsol and LDA: some or all of the moments that the run started with faded. The largest moment between the leads is 0.7 μB in r²SCAN, 0.0 μB in PBEsol and 0.0 μB in LDA. Other forms, in r²SCAN: 2.34 (0.01 J/m² higher) and 2.26 (0.03 J/m² higher).", "r²SCAN": 2.39, "PBEsol": 2.26, "LDA": 2.24}, {"member": "RuAl(110)", "note": "It has 14.3 per nm². From the bottom up, the repeat's layers of atoms around the O are 8 Ru + 2 Al / 5 Al / 9 O / 5 Al / 7 Ru + 3 Al, with 2.2, 0.9, 1.0 and 2.1 Å between their mean heights. The plane there that the fewest bonds between the leads' atoms cross has 11% as many as in the lower crystal, counting a bond as fading from 2.66 to 2.97 Å. r²SCAN's resistance is with spin, and with moments of up to 0.7 μB at or near the join. Without spin the same structure has 7.28 fΩ m² (within 1%). PBEsol and LDA lost those moments, which may be an artefact of r²SCAN, so the value without spin is the one to compare across methods. In PBEsol and LDA: some or all of the moments that the run started with faded. The largest moment between the leads is 0.7 μB in r²SCAN, 0.0 μB in PBEsol and 0.0 μB in LDA. Other forms, in r²SCAN: 6.85 (0.01 J/m² higher).", "r²SCAN": 7.3, "PBEsol": 5.99, "LDA": 6.06}], "agreement": {"margin": 0.02, "all methods": {"on_each_member's_sign": {"agree": 2, "disagree": 0}, "on_each_pair's_order": {"agree": 1, "disagree": 0}}, "PBEsol against r²SCAN": {"on_each_member's_sign": {"agree": 2, "disagree": 0}, "on_each_pair's_order": {"agree": 1, "disagree": 0}, "mean_difference": -0.72, "mean_absolute_difference_as_percent_of_the_mean_size": 14.9, "mean_absolute_difference_in_changes_between_members_as_percent_of_their_mean_size": 24.0}, "LDA against r²SCAN": {"on_each_member's_sign": {"agree": 2, "disagree": 0}, "on_each_pair's_order": {"agree": 1, "disagree": 0}, "mean_difference": -0.695, "mean_absolute_difference_as_percent_of_the_mean_size": 14.3, "mean_absolute_difference_in_changes_between_members_as_percent_of_their_mean_size": 22.2}}}, {"quantity": "the least work of separation that was found, with the foreign atoms free to take either face, in J/m²", "methods_and_checks": ["Plane-wave DFT, at 0 K, with the other methods as single points. A join with foreign atoms is in the lowest form that was found with the conductors' faces free to rearrange, and not as a process would leave it. Leads of one conductor are aligned or twinned, so their clean join has no ordinary grain boundary and little or no resistance, whereas two conductors' has its own. Its values can differ twofold between nearly tied forms, or between repeats. The work of separation is the least that was found for a cut at the join, with the foreign atoms free to take any place on either face, so a fast crack may need more. The leads' atoms only relax after each such move, though that can rebuild a face. None comes from or goes to the bulk on parting, so the faces keep any vacancies of the join. Works of adhesion missed our lab check, on 12 similar pairs, nearly all with Cu. Clean cells at 0 K differed from the measurements, most of which were made hot, by 99% of their size on average (10 too high)."], "members": [{"member": "Ru(0001)", "note": "It has 14.3 per nm². 15:8 cells of Ru:RuAl, with their closest rows 0° apart and strains of up to 2.0%. From the bottom up, the repeat's layers of atoms around the O are 15 Ru / 15 Ru / 7 O + 6 Ru + 2 Al (over 0.6 Å) / 7 Al / 7 O + 6 Ru + 2 Al / 8 Al + 8 Ru / 8 Al + 8 Ru, with 2.1, 2.1, 1.0, 1.1, 2.1 and 2.2 Å between their mean heights. The plane there that the fewest bonds between the leads' atoms cross has 49% as many as in the lower crystal, counting a bond as fading from 2.72 to 3.04 Å.", "r²SCAN": 2.99, "PBEsol": 3.11, "RPBE": 2.25}, {"member": "RuAl(110)", "note": "It has 14.3 per nm². From the bottom up, the repeat's layers of atoms around the O are 8 Ru + 2 Al / 5 Al / 9 O / 5 Al / 7 Ru + 3 Al, with 2.2, 0.9, 1.0 and 2.1 Å between their mean heights. The plane there that the fewest bonds between the leads' atoms cross has 11% as many as in the lower crystal, counting a bond as fading from 2.66 to 2.97 Å. On parting, 6 Al of the leads moved by over 1 Å (up to 2.3), and the work includes whatever that rebuilding gains.", "r²SCAN": 1.73, "PBEsol": 1.79, "RPBE": 1.18}], "agreement": {"margin": 0.05, "all methods": {"on_each_member's_sign": {"agree": 2, "disagree": 0}, "on_each_pair's_order": {"agree": 1, "disagree": 0}}, "PBEsol against r²SCAN": {"on_each_member's_sign": {"agree": 2, "disagree": 0}, "on_each_pair's_order": {"agree": 1, "disagree": 0}, "mean_difference": 0.09, "mean_absolute_difference_as_percent_of_the_mean_size": 3.8, "mean_absolute_difference_in_changes_between_members_as_percent_of_their_mean_size": 4.8}, "RPBE against r²SCAN": {"on_each_member's_sign": {"agree": 2, "disagree": 0}, "on_each_pair's_order": {"agree": 1, "disagree": 0}, "mean_difference": -0.645, "mean_absolute_difference_as_percent_of_the_mean_size": 27.3, "mean_absolute_difference_in_changes_between_members_as_percent_of_their_mean_size": 15.1}}}]}